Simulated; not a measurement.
{"formula": "GaSn", "space_group": "Pm-3m", "property": "Bader charges", "method": {"name": "r²SCAN, with Bader's analysis of the density", "program": "our DFT code", "known_error": "In our tests on over 100 crystals, our DFT code's and VASP's mean charges of an element differed by 0.01 e in the median, and by about 0.3 e at most, in perchlorates, where our DFT code's match a calculation with all the electrons."}, "notes": ["A Bader charge is not an oxidation state: in a salt it's usually smaller, and in an alloy it also counts how the atoms share the space.", "Our own script averages the atoms' charges, and gives any maximum of the density on a bond between two like atoms of a non-metal or metalloid to those atoms.", "Electrons between the atoms, as in an electride, count as an atom's unless the density has a maximum there.", "The values leave out spin–orbit coupling.", "The remaining notes are on the crystal's structure and ground state.", "r²SCAN puts grey tin, the reference for Sn, about 0.1 eV per atom too far below white tin, the metal (against the real difference in Mehl et al., arXiv:2010.07168). So a metal's formation energy can be about 0.1 eV too high for each Sn atom, as our fit to measured intermetallics also finds, with a wide scatter. That changes its energy above the hull only where elemental Sn is a competing phase."], "values": {"mean_charges_e": {"Ga": -0.02, "Sn": 0.02}, "mean_basin_volumes_Å3": {"Ga": 20.2, "Sn": 25.5}}, "structure": {"cell": {"a": 3.574}, "sites": [["Ga", "1a", 0, 0, 0], ["Sn", "1b", 0.5, 0.5, 0.5]], "relaxed_in": "r²SCAN", "starting_structure": "a calculated one from the Alexandria database"}, "ground_state": {"method": "r²SCAN", "program": "our DFT code", "energy_above_hull_meV_per_atom": 231, "magnetic_order": "none"}, "run_times": {"this_property": ["Our DFT code, r²SCAN single point with Bader charges (2 atoms, 4,394 k-points): 4 s on 4 vCPUs (AMD EPYC)."]}}